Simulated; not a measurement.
{"formula": "Ca2Pd3As2", "space_group": "C2/m", "property": "orbital make-up of the electronic states", "method": {"name": "r²SCAN, with Löwdin's projections of the states", "program": "our DFT code", "known_error": "In our tests on 61 crystals, our DFT code and VASP agreed within 0.05 eV on a centre and 1 point on a share nine times in ten, but another choice of orbitals often changes a share by 10 to 60% of itself, and typically moves a centre by 0.1 eV, or by 0.3 for an early metal's d and 0.7 for a metal's p."}, "notes": ["Our DFT code projects the states on free atoms' orbitals, made orthogonal by Löwdin's method, and our own script averages over energy, so counts and shares are approximate.", "A shell's centre is the mean energy of the middle 80% of its filled states, over all its element's atoms, and its marks are the means around their 10% and 90% points. Its count includes its share of the bonds, so a formally empty shell has one too.", "Energies are from the Fermi level, and states are counted down to −12 eV, or −17 for As 4s and As 4p. A shell may have gaps between its marks, so its centre is a mean and needn't be a level. Weight in a distant band can pull a mark far out, and the centre too.", "Densities of states are of both spins, and are converged to about 5%, except beside narrow peaks and in dips. Those at the Fermi level are averaged over about 0.1 eV, so beside a steep edge they take in its tail.", "The rest of the states lies in shells that aren't named, such as most elements' outer s, or in no orbital, as between the atoms. Most metals' empty p shells aren't projected on, so their neighbours' counts and shares take in part of that weight.", "The empty d shell of Ca is projected on for the shares, and not for the counts.", "The d shell of Ca is wide enough to take in part of the neighbours' states, so its weight at the Fermi level can be too high."], "values": {"filled_shells": {"Pd 4d": {"electrons_per_atom": 9.4, "centre_eV": -3.1, "lower_mark_eV": -4.9, "upper_mark_eV": -1.6}, "As 4s": {"electrons_per_atom": 1.7, "centre_eV": -11.5, "lower_mark_eV": -12.2, "upper_mark_eV": -5.7}, "As 4p": {"electrons_per_atom": 4.0, "centre_eV": -3.62, "lower_mark_eV": -5.7, "upper_mark_eV": -0.8}}, "states_at_the_fermi_level_per_eV_per_atom": 0.44, "mean_states_per_eV_per_atom_in_ranges_from_the_fermi_level": {"−1.5 to 0 eV": 0.48, "−0.3 to 0 eV": 0.4, "0 to 0.3 eV": 0.42, "0 to 1.5 eV": 0.4}, "shares_at_the_fermi_level_percent": {"As 4p": 29, "Pd 4d": 27, "Ca 3d": 22, "As 4s": 4, "the rest": 18}, "states_at_the_fermi_level_per_eV_per_atom_of_its_element": {"Ca 3d": 0.34, "Pd 4d": 0.27, "As 4s": 0.054, "As 4p": 0.45}}, "structure": {"cell": {"a": 10.23, "b": 4.123, "c": 6.93, "beta": 113.18}, "sites": [["Ca", "4i", 0.3685, 0, 0.2356], ["Pd", "2a", 0, 0, 0], ["Pd", "4i", 0.132, 0, 0.4353], ["As", "4i", 0.3473, 0, 0.7811]], "relaxed_in": "r²SCAN", "starting_structure": "a calculated one from the Alexandria database"}, "ground_state": {"method": "r²SCAN", "program": "our DFT code", "energy_above_hull_meV_per_atom": 81, "magnetic_order": "none"}, "notes_on_the_results": {"notes": ["Within 1.5 eV of the Fermi level the density of states, per eV and atom and averaged over about 0.1 eV, is highest (0.71) at −0.95 eV. Within 1.5 eV of the Fermi level it is lowest (0.28) at −0.50 eV."]}, "run_times": {"this_property": ["Our DFT code, r²SCAN single point with density of states, 2 runs (7 atoms, 600 k-points, 3,179-point k-mesh for the density of states): 20 to 33 s each on 16 vCPUs (AMD EPYC).", "Of these, the runs added for the analysis of the shells (methods run: r²SCAN) used 5.3 vCPU-minutes.", "Of these, the runs added for the analysis of the Fermi level (methods run: r²SCAN) used 8.8 vCPU-minutes.", "A calculation may also rest on runs that weren't added for it."]}}